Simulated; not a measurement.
{"formula": "LaPtAl4", "space_group": "Cmcm", "property": "Bader charges", "method": {"name": "r²SCAN, with Bader's analysis of the density", "program": "our DFT code", "known_error": "In our tests on over 100 crystals, our DFT code's and VASP's mean charges of an element differed by 0.01 e in the median, and by about 0.3 e at most, in perchlorates, where our DFT code's match a calculation with all the electrons."}, "notes": ["Sites are numbered by element in the order of the structure's list, and are given only where an element's atoms differ by 0.05 e or more.", "A Bader charge is not an oxidation state: in a salt it's usually smaller, and in an alloy it also counts how the atoms share the space.", "Our own script averages the atoms' charges, and gives any maximum of the density on a bond between two like atoms of a non-metal or metalloid to those atoms.", "Electrons between the atoms, as in an electride, count as an atom's unless the density has a maximum there.", "The values leave out spin–orbit coupling."], "structure": {"cell": {"a": 4.277, "b": 16.166, "c": 6.79}, "sites": [["La", "4c", 0, 0.3854, 0.25], ["Pt", "4c", 0, 0.7223, 0.25], ["Al", "4a", 0, 0, 0], ["Al", "4c", 0, 0.5728, 0.25], ["Al", "8f", 0, 0.1886, 0.0533]], "relaxed_in": "r²SCAN", "starting_structure": "a calculated one from the Alexandria database"}, "values": {"mean_charges_e": {"La": 1.26, "Pt": -4.22, "Al": 0.74}, "charges_of_unlike_sites_e": {"Al1": -0.38, "Al2": 0.46, "Al3": 1.44}, "mean_basin_volumes_Å3": {"La": 22.3, "Pt": 36.1, "Al": 14.7}}, "ground_state": {"method": "r²SCAN", "program": "our DFT code", "energy_above_hull_meV_per_atom": 33, "magnetic_order": "none"}, "run_times": {"this_property": ["Our DFT code, r²SCAN single point with Bader charges (12 atoms, 360 k-points): 49 s on 4 vCPUs (AMD EPYC)."]}}